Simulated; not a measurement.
{"formula": "Sc4RhPt2", "space_group": "R-3m", "property": "relaxed structure and formation energy", "method": {"name": "r²SCAN", "program": "dft", "known_error": "On alloys and other crystals with few anions or none in our tests, it missed measured formation enthalpies by 0.05 eV per atom and volumes by 1.5% on average. Its competing phases and elements may have used any of our builds. Put on one zero, their energies agreed within 0.13 meV per atom in nine of ten, but about one magnetic run in fifty ended in another state."}, "notes": ["A learned potential took the relaxation's first steps, and DFT finished it. No distortion of lower symmetry was looked for, except any that an order of spins or orbitals brings, so the crystal may be unstable against one.", "The values with spin–orbit coupling rest on a further run, with no atom moved. All the others leave it out.", "The hull is built from a list of measured and predicted phases of these elements, in the same method. Most of those were relaxed by a learned potential and then loosely by DFT, which in a few left the potential's cell as it was.", "In our tests the cohesive energies of 22 transition metals missed by 0.4 eV per atom on average, and a compound carries its elements' errors in proportion.", "The states at the Fermi level are averaged over about 0.1 eV.", "A label such as Sc1 counts that element's sites, in the structure's order.", "The formation energy is relative to hcp Sc (ferromagnetic in r²SCAN, unlike the real metal; the moments lower that metal by about 40 meV per Sc atom), fcc Rh and fcc Pt.", "Our list of phases has no other structure of this formula, so none was compared."], "values": {"formation_energy_eV_per_atom": -1.144, "energy_above_hull_meV_per_atom": 0, "cohesive_energy_eV_per_atom": 5.85, "band_gap_eV": 0.0, "states_at_fermi_level_per_eV_per_atom": 0.37, "unenhanced_sommerfeld_coefficient_mJ_per_K2_per_mol_of_atoms": 0.88, "density_g_per_cm3": 8.32, "volume_Å3_per_atom": 19.19, "magnetic_order": "none", "formation_energy_with_spin_orbit_eV_per_atom": -1.142, "band_gap_with_spin_orbit_eV": 0.0, "states_at_fermi_level_with_spin_orbit_per_eV_per_atom": 0.37, "dimensions_of_bonding": 3, "is_polar": false, "nearest_neighbours_Å": {"Sc–Pt": 2.78, "Sc–Rh": 2.81}, "neighbours": {"Sc1": "4 Pt (1 at 2.79 and 3 at 2.81 Å), 1 Rh at 2.82 Å and 6 Sc (3 at 3.20 and 3 at 3.22 Å)", "Sc2": "4 Pt (3 at 2.78 and 1 at 2.81 Å), 3 Rh at 2.81 Å and 6 Sc (3 at 3.22 and 3 at 3.27 Å)", "Rh": "8 Sc (6 at 2.81 and 2 at 2.82 Å) and 6 Pt at 3.22 Å", "Pt": "8 Sc (3 at 2.78, 1 at 2.79 and 4 at 2.81 Å) and 3 Rh at 3.22 Å"}, "lowest_mixture_of_other_formulas": [{"formula": "Sc3Pt2", "space_group": "P-3m1", "share_of_atoms": 0.714, "formation_energy_eV_per_atom": -1.157, "structure_is_from": "OQMD"}, {"formula": "ScRh", "space_group": "Pm-3m", "share_of_atoms": 0.286, "formation_energy_eV_per_atom": -1.075, "structure_is_from": "the Materials Project"}], "energy_above_that_mixture_meV_per_atom": -11}, "structure": {"cell": {"a": 4.563, "c": 22.341}, "sites": [["Sc", "6c", 0, 0, 0.1261], ["Sc", "6c", 0, 0, 0.3766], ["Rh", "3a", 0, 0, 0], ["Pt", "6c", 0, 0, 0.2508]], "relaxed_in": "r²SCAN", "before_relaxation": {"source": "a calculated one from the Alexandria database", "space_group": "R-3m", "cell": {"a": 4.593, "c": 22.358}, "sites": [["Sc", "6c", 0, 0, 0.1262], ["Sc", "6c", 0, 0, 0.377], ["Rh", "3a", 0, 0, 0], ["Pt", "6c", 0, 0, 0.2509]]}}, "notes_on_the_results": {"notes": ["The relaxed crystal is itself among the listed phases, one from Alexandria.", "No lower state came from starting with parallel spins."]}, "run_times": {"relaxation_and_ground_state": ["The learned potential PET-MAD, first guess at the structure, which DFT may not use (7 atoms): 10 s on 4 vCPUs (AMD EPYC).", "r²SCAN single point, 5 runs (7 atoms): from 7 s (256 k-points, light settings) to 15 s (864 k-points) on 4 vCPUs (AMD EPYC), summing to 57 s.", "r²SCAN relaxation (7 atoms, 256 k-points, 6 steps): 19 s on 4 vCPUs (AMD EPYC).", "r²SCAN single point with band energies (7 atoms, 392 k-points, bands at 180 k-points): 17 s on 4 vCPUs (AMD EPYC).", "r²SCAN single point with density of states (7 atoms, 196 k-points, 1,568-point k-mesh for the density of states): 13 s on 4 vCPUs (AMD EPYC).", "r²SCAN+SOC single point with density of states (7 atoms, 196 k-points, 1,568-point k-mesh for the density of states): 18 s on 16 vCPUs (AMD EPYC).", "Together these used 13 vCPU-minutes."]}}